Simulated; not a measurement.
{"film": "amorphous In–Ga oxide (In:Ga = 1:5)", "defect": "one H in an oxygen vacancy", "method": "Plane-wave PAW DFT in VASP 6.6.1, with the potentials In_d, Ga_d_GW, Zn, O and H, at 450 eV, in a periodic amorphous cell of about 72 metal atoms, made self-consistent at the one k-point (¼, ¼, ¼). Each run begins with a rough one in PBEsol, which in a charged cell gives a BRMIX warning, as it starts from neutral atoms. Every run is a single point at a structure that r²SCAN relaxed in our DFT code, in a cell that a learned potential had quenched. A defect's structure is a minimum from a search about one site. It needn't be the lowest there, nor its charge the stable one. The cell has one defect for about 100 O, and a uniform background cancels any charge. Its O are matched to the perfect film's by the least movement, which also names any vacant site, and a distance from the defect is from the nearest of that site and its H. r²SCAN and LAK are meta-GGAs, and HSE06 is a screened hybrid. A quadrupole coupling, as NMR sees it, is C_Q = eQV_zz/h, where V_zz is the largest principal value in size of the electric field gradient at the nucleus, with the atoms at rest and no spin. η is that tensor's asymmetry, from 0 to 1, and near 1 the sign of C_Q means little. Q is 2.85783 for ²H, −25.58 for ¹⁷O, 772 for ¹¹⁵In, 107 for ⁷¹Ga and 122 for ⁶⁷Zn, in mb (Pyykkö, Mol. Phys. 116, 1328, 2018), the last good to 8%. The cores are frozen, so their polarisation is left out. The atoms described are any H, any hydroxyl's O, the nearest metal to any H on metal and, where electrons are trapped, the nearby metal or pair of metals whose spheres gain most s electrons in r²SCAN. Beside an H, those must also match the metals that hold the electrons in our DFT code. If that leaves no O or no metal, the most changed one is added, which is that within 4 Å whose 1s level the defect moves most, up or down. In, Ga and Zn count as bonded to O within 2.65, 2.35 and 2.5 Å, and to H within 2.45, 2.2 and 2.25, and H to O within 1.3.", "film's_making": "The film is modelled by 8 cubic, periodic and stoichiometric cells of 180 atoms, with no surface and no hydrogen of their own. A learned potential cooled each from a melt, at 10 K/ps from 1,900 to 700 K, at no pressure. r²SCAN relaxed the cells to zero pressure, though a cube keeps a shear stress of about 1 GPa, and aged them: it put a vacancy (neutral, and +2) or a proton at each O, or a hydride beside each metal atom, relaxed, undid that and relaxed again, and kept any form that was over 0.04 eV lower with no O–O or metal–metal bond. A wider search can still find lower ones. A sputtered or ALD film isn't made so, and its structure may differ.", "known_errors": "Against PySCF's r²SCAN with all electrons in 11 small molecules, the gradients at In, Ga and Zn were on average 10 to 12% too small with the usual potentials, and 2 to 4% with semicore ones, which free the next s and p shells. With either they were about 4% too small at O, and 3% too large at H. In four cells of amorphous InGaZnO₄, semicore potentials raised In's by 10%, Ga's by 9% and Zn's by 4%. No value here is corrected for that. In five defects' cells with the usual potentials, a cutoff of 600 eV or four k-points moved an element's in r²SCAN by under 1% on average. No larger cell was tried, and no second code has repeated a film.", "lab_check": "Against seven measured couplings of Zn, Ga and O in crystalline oxides and hydroxides, r²SCAN's median miss was 20%, which misses our bar of 15%, LAK's 20% and HSE06's 18%. r²SCAN's were 20 to 26% too small at three Ga, 43% at the one Zn, and up to 17% too large at three O. With semicore potentials, which we tried afterwards, its median miss was 18%. We found none at In or H, or in a film.", "series": "Quadrupole couplings: single H atoms in oxygen vacancies in amorphous In–Ga oxide (In:Ga = 1:5)", "cell": {"name": "cell 4, site 73", "atoms_with_no_defect": "In12 Ga60 O108", "side_Å": 13.06, "film's_density_g/cm³": 5.5}, "charge": "−1", "hydrogen_is": "H on metal", "metals_about_the_vacant_site_in_the_perfect_film": "Ga3", "atoms_within_4_Å_of_the_defect_or_described_below,_by_their_numbers_in_this_cell,_xyz_in_Å": "the vacant site: -2.89 0.46 0.56; H 179: 0.00 0.00 0.00; Ga 30: -2.38 1.71 0.22; Ga 42: 0.50 1.04 1.08; Ga 69: -2.91 -0.39 -0.92; O 148: -2.90 -1.52 0.89; In 4: 0.71 -1.80 -0.97; Ga 61: -3.13 -0.60 2.46; O 79: -1.32 -1.30 -1.60; O 107: -1.08 1.79 1.71; O 143: 0.03 -2.36 1.05; O 169: 2.51 -0.81 -0.50; O 155: 1.50 2.23 0.09; O 91: -3.71 3.03 0.68; O 177: -3.41 1.16 3.13; O 106: 1.42 0.18 2.42; O 75: -1.27 2.29 -1.16; Ga 67: 2.84 1.07 -0.65; O 146: -3.01 0.64 -2.62; Ga 27: 0.53 2.73 -1.56; O 92: 1.71 1.43 -2.30; O 117: -4.02 -1.87 -1.51; In 3: 0.42 -1.60 2.97; O 97: -1.57 -0.95 3.39; Ga 21: -1.75 1.95 3.47; Ga 17: -1.68 -2.96 1.03; Ga 65: -5.41 3.04 -0.10; O 113: -5.74 0.32 -1.81; Ga 12: -1.21 -0.92 -3.39; O 176: -4.42 -1.63 3.27; O 94: 0.73 -1.25 -3.50; O 84: 6.52 1.73 0.54", "about_this_form": ["Its H is bonded as at charge +1, and metals nearby trap the two further electrons. Except in Ga-rich films with no In, such forms nearly always lie over their site's form at +1 in HSE06, even with the Fermi level at the conduction edge.", "The film doesn't go back once this defect is undone, so its changes include a lasting rearrangement."], "nuclei": [{"nucleus": "²H of atom 179", "is": "an H on metal", "neighbours_(and_how_many_O_each_metal_has)": "Ga at 1.58 Å (3 O), In at 2.17 Å (5 O); nearest O at 2.44 and 2.59 Å", "C_Q_MHz": {"r²SCAN": 0.08, "LAK": 0.084, "HSE06": 0.082}, "η": {"r²SCAN": 0.13, "LAK": 0.14, "HSE06": 0.13}}, {"nucleus": "¹⁷O of atom 177", "is": "the most changed O within 4 Å", "neighbours_(and_how_many_O_each_metal_has)": "Ga at 1.86 Å (4 O), Ga at 1.91 Å (4 O), Ga at 1.94 Å (4 O)", "from_the_defect_Å": 2.72, "in_the_perfect_film": "Ga at 1.89 Å (4 O), Ga at 1.92 Å (5 O), Ga at 2.03 Å (5 O)", "moved_from_there_Å": 0.09, "in_the_perfect_film_in_r²SCAN": {"C_Q_MHz": 5.74, "η": 0.1}, "C_Q_MHz": {"r²SCAN": 6.55, "LAK": 6.23, "HSE06": 6.72}, "η": {"r²SCAN": 0.22, "LAK": 0.21, "HSE06": 0.21}}, {"nucleus": "⁷¹Ga of atom 42", "is": "the nearest metal to an H on metal", "neighbours": "O at 1.84, 1.85 and 1.87 Å; H at 1.58 Å; nearest metal Ga at 2.90 Å", "from_the_defect_Å": 1.58, "in_the_perfect_film": "O at 1.81, 1.81, 1.84 and 1.89 Å; nearest metal Ga at 3.03 Å", "moved_from_there_Å": 1.12, "in_the_perfect_film_in_r²SCAN": {"C_Q_MHz": 17.7, "η": 0.52}, "C_Q_MHz": {"r²SCAN": 7.9, "LAK": 7.8, "HSE06": 8.1}, "η": {"r²SCAN": 0.8, "LAK": 0.8, "HSE06": 0.74}}, {"nucleus": "⁷¹Ga of atom 30", "is": "a metal with a share of the trapped electrons", "neighbours": "O at 1.86, 1.93 and 1.98 Å; nearest metal Ga at 2.44 Å", "from_the_defect_Å": 1.39, "in_the_perfect_film": "O at 1.82, 1.85, 1.88 and 1.89 Å; nearest metal Ga at 3.14 Å", "moved_from_there_Å": 0.58, "s_electrons_gained_in_r²SCAN": 0.14, "in_the_perfect_film_in_r²SCAN": {"C_Q_MHz": -11.7, "η": 0.14}, "C_Q_MHz": {"r²SCAN": -20.4, "LAK": -21.9, "HSE06": -21.5}, "η": {"r²SCAN": 0.93, "LAK": 0.88, "HSE06": 0.9}}, {"nucleus": "⁷¹Ga of atom 69", "is": "a metal with a share of the trapped electrons", "neighbours": "O at 1.94, 1.95, 1.99 and 2.14 Å; nearest metal Ga at 2.44 Å", "from_the_defect_Å": 1.71, "in_the_perfect_film": "O at 1.85, 1.85, 1.89 and 1.89 Å; nearest metal Ga at 2.97 Å", "moved_from_there_Å": 0.15, "s_electrons_gained_in_r²SCAN": 0.07, "in_the_perfect_film_in_r²SCAN": {"C_Q_MHz": -12.2, "η": 0.97}, "C_Q_MHz": {"r²SCAN": -22.8, "LAK": -24.0, "HSE06": -23.7}, "η": {"r²SCAN": 0.84, "LAK": 0.79, "HSE06": 0.82}}], "other_atoms_within_4_Å": {"columns": "the atom (and its neighbours), its distance from the defect in Å, C_Q in MHz in the perfect film in r²SCAN, the same here in r²SCAN, LAK and HSE06, and η here in r²SCAN", "rows": ["O 148 (Ga3, was InGa2) 2.00 3.62 4.30 -4.00 4.51 0.95", "In 4 (5 O and 1 H, was 5 O) 2.17 137 219 217 232 0.65", "Ga 61 (4 O, was 5 O) 2.19 -12.7 16.4 16.5 17.0 0.74", "O 79 (InGa2) 2.44 5.08 4.58 4.34 4.77 0.03", "O 107 (Ga3) 2.52 5.93 4.34 4.12 4.52 0.21", "O 143 (In2Ga) 2.59 5.71 6.06 5.65 6.27 0.23", "O 169 (InGa2) 2.69 6.13 5.98 5.56 6.22 0.17", "O 155 (Ga3) 2.69 4.25 3.83 3.63 3.93 0.30", "O 91 (Ga3) 2.70 5.56 5.70 5.31 5.90 0.08", "O 106 (InGa2) 2.81 6.43 5.59 5.19 5.81 0.33", "O 75 (Ga3) 2.86 4.82 4.85 4.58 5.06 0.51", "Ga 67 (5 O) 3.10 -7.7 9.2 9.0 9.4 0.81", "O 146 (InGa2) 3.18 4.29 3.11 2.91 3.30 0.93", "Ga 27 (5 O) 3.19 -7.9 6.9 6.9 7.1 0.92", "O 92 (Ga3) 3.20 4.36 4.32 3.98 4.56 0.77", "O 117 (Ga3) 3.31 6.67 6.10 5.73 6.30 0.32", "In 3 (5 O) 3.40 -161 158 158 166 0.81", "O 97 (InGa2) 3.42 5.14 4.48 4.22 4.66 0.14", "Ga 21 (4 O, was 5 O) 3.46 27.0 -18.4 -18.5 -19.2 0.41", "Ga 17 (4 O) 3.56 -18.4 13.5 13.3 13.9 0.92", "Ga 65 (4 O) 3.67 16.7 -12.4 -12.3 -12.9 0.71", "O 113 (InGa2) 3.72 4.45 4.16 3.82 4.38 0.36", "Ga 12 (4 O, was 5 O) 3.72 22.5 26.4 26.7 27.2 0.36", "O 176 (InGa2) 3.75 4.81 5.29 4.85 5.55 0.20", "O 94 (In2Ga2) 3.79 -1.86 2.95 2.76 3.08 0.55", "O 84 (Ga3) 3.86 5.26 5.02 4.59 5.26 0.44"]}, "run_times": ["r²SCAN ground state, with core levels and field gradients, in VASP, 2 runs (180 atoms): 587 to 686 s each on 16 vCPUs (Intel Xeon).", "LAK ground state, with core levels and field gradients, in VASP (180 atoms): 589 s on 16 vCPUs (Intel Xeon).", "HSE06 ground state, with core levels and field gradients, in VASP (180 atoms): 2,674 s on 16 vCPUs (Intel Xeon)."]}